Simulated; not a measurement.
{"formula": "Rb3Ce3ZrS8", "space_group": "R-3m", "property": "magnetic ground state among collinear orders", "method": {"name": "r²SCAN+rVV10", "program": "dft", "known_error": "On compounds of Ce, Yb and the actinides in our tests, it told rightly whether a magnet has a net moment or is an antiferromagnet in 29 of 41, and gave moments to 30 of 43 that have no magnetic order. Its competing phases and elements may have used any of our builds. Put on one zero, their energies agreed within 0.13 meV per atom in nine of ten, but about one magnetic run in fifty ended in another state."}, "notes": ["The moments are spins alone, and a site's is that within a sphere whose radius is about 0.4 of its atom's shortest bond.", "r²SCAN leaves the 4f electron of trivalent Ce at the Fermi level, which can make an insulator a metal. A partly filled 4f shell has several states in r²SCAN, and a calculation can end in one that is up to 0.1 eV per atom above the lowest.", "Beside the open 4f shell of trivalent Ce, Eu or Yb, the gap in r²SCAN+rVV10 usually opens at the 4f levels, and was 4 to 8 times too narrow in our tests on five oxides.", "The moment on Ce is the spin alone, without the orbital moment, which opposes the spin and is usually larger."], "caution": "Some of these results are doubtful; see the notes after them.", "values": {"magnetic_order": "ferrimagnetic", "kind_of_order_is_decided_in_this_method": false, "net_moment_μB_per_formula_unit": 1.0, "magnetisation_T": 0.026, "site_moments_μB": {"Ce": [0.99, -0.99]}, "list_of_orders": [{"order": "spins opposed in 2/3 of the Ce–Ce pairs at 4.12 Å, 1/3 at 7.13 Å and 1/3 at 8.07 Å", "energy_meV_per_magnetic_atom": -63}, {"order": "the ground state's order (spins opposed in 2/3 of the Ce–Ce pairs at 4.12 Å, 2/3 at 7.13 Å and 2/3 at 8.07 Å)", "energy_meV_per_magnetic_atom": -62}, {"order": "spins opposed in none of the Ce–Ce pairs at 4.12 Å, none at 7.13 Å and all at 8.07 Å", "energy_meV_per_magnetic_atom": -0.1}, {"order": "parallel spins", "energy_meV_per_magnetic_atom": 0}]}, "structure": {"cell": {"a": 8.234, "c": 23.144}, "sites": [["Rb", "9d", 0.5, 0, 0.5], ["Ce", "9e", 0.5, 0, 0], ["Zr", "3a", 0, 0, 0], ["S", "6c", 0, 0, 0.2667], ["S", "18h", 0.1529, 0.8471, 0.0622]], "relaxed_in": "r²SCAN+rVV10", "starting_structure": "a calculated one from the Alexandria database"}, "ground_state": {"method": "r²SCAN+rVV10", "program": "dft", "energy_above_hull_meV_per_atom": 24}, "notes_on_the_results": {"notes": ["By their coarse meshes of k-points, the list's energies can be several meV off.", "The magnetic order is undecided, since the states that were compared may fill their orbitals differently. The values are for the one that ends lowest. Spins are opposed in 2/3 of the Ce–Ce pairs at 4.12 Å.", "This is the lowest state found from five collinear starts. The list's distances and energies, per Ce, are from rougher runs with fewer k-points, on the structure relaxed from parallel spins. With the full k-points, and relaxed only where that promised a gain, this state lies 63 meV per Ce below parallel spins. Relaxing this order promised next to no gain, so its structure is the one to which the parallel start relaxed. The order that is lowest in the list has no final run to set against this one, so the pattern of the opposed spins is in doubt. The list leaves out the state without moments, which lies at +523.", "In our runs on such 4f spins, the parallel order and the best opposed one mostly lie within a few meV, so a difference this large probably comes from another filling of the 4f orbitals. So the order is in doubt."]}}